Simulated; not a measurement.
{"series": "Ions by the loss of NHMe from AlHₙ(NHMe), in the gas", "what_changes": "the number of H ligands, n", "about": "These values are gathered from the members' own records, and the series may have further members that aren't given here. A pair of members is compared in the methods that have both. The methods disagree on it if two put it in opposite orders, each by more than any stated margin, and it's otherwise too close to tell if one is within that margin. Signs are counted likewise. A percentage is null where the mean size is within the margin. Agreement between methods doesn't show that they're right.", "quantities": [{"quantity": "the threshold at 0 K of dissociative attachment, with the electron on what is lost, in eV", "methods_and_checks": ["A threshold is the least energy that an electron has to bring for the parts at rest, with no barrier or resonance calculated, and a negative one means that the step gives out energy. Single points in PySCF, in a triple-zeta basis with diffuse functions (quadruple zeta for CCSD(T)), on ωB97X-D3(BJ) structures, with a shared spin–orbit shift and, unless the value is vertical, zero-point energy. A member may never have been made. Each ion has the lowest form that any start reached. Other isomers weren't searched for, and may lie lower. Thresholds of attachment aren't checked against measurements."], "members": [{"member": "e⁻ + AlH(NHMe) → AlH + NHMe⁻", "ωB97M-V": 2.2, "PBE0-D3(BJ)": 2.52, "r²SCAN-D4": 2.65, "B2GP-PLYP-D3(BJ)": 2.45, "CCSD(T)": 2.32}, {"member": "e⁻ + AlH2(NHMe) → AlH2 + NHMe⁻", "ωB97M-V": 4.0, "PBE0-D3(BJ)": 3.84, "r²SCAN-D4": 3.8, "B2GP-PLYP-D3(BJ)": 3.97, "CCSD(T)": 3.94}], "agreement": {"margin": 0.05, "all methods": {"on_each_member's_sign": {"agree": 2, "disagree": 0}, "on_each_pair's_order": {"agree": 1, "disagree": 0}}, "PBE0-D3(BJ) against ωB97M-V": {"on_each_member's_sign": {"agree": 2, "disagree": 0}, "on_each_pair's_order": {"agree": 1, "disagree": 0}, "mean_difference": 0.08, "mean_absolute_difference_as_percent_of_the_mean_size": 7.7, "mean_absolute_difference_in_changes_between_members_as_percent_of_their_mean_size": 26.7}, "r²SCAN-D4 against ωB97M-V": {"on_each_member's_sign": {"agree": 2, "disagree": 0}, "on_each_pair's_order": {"agree": 1, "disagree": 0}, "mean_difference": 0.125, "mean_absolute_difference_as_percent_of_the_mean_size": 10.5, "mean_absolute_difference_in_changes_between_members_as_percent_of_their_mean_size": 36.1}, "B2GP-PLYP-D3(BJ) against ωB97M-V": {"on_each_member's_sign": {"agree": 2, "disagree": 0}, "on_each_pair's_order": {"agree": 1, "disagree": 0}, "mean_difference": 0.11, "mean_absolute_difference_as_percent_of_the_mean_size": 4.5, "mean_absolute_difference_in_changes_between_members_as_percent_of_their_mean_size": 15.6}, "CCSD(T) against ωB97M-V": {"on_each_member's_sign": {"agree": 2, "disagree": 0}, "on_each_pair's_order": {"agree": 1, "disagree": 0}, "mean_difference": 0.03, "mean_absolute_difference_as_percent_of_the_mean_size": 2.9, "mean_absolute_difference_in_changes_between_members_as_percent_of_their_mean_size": 10.0}}}, {"quantity": "the threshold at 0 K of dissociative ionisation, in eV", "methods_and_checks": ["A threshold is the least energy that an electron has to bring for the parts at rest, with no barrier or resonance calculated, and a negative one means that the step gives out energy. Single points in PySCF, in a triple-zeta basis with diffuse functions (quadruple zeta for CCSD(T)), on ωB97X-D3(BJ) structures, with a shared spin–orbit shift and, unless the value is vertical, zero-point energy. A member may never have been made. Each ion has the lowest form that any start reached. Other isomers weren't searched for, and may lie lower. The check that follows covers only the members that are marked as within it. On 16 measured thresholds of dissociative ionisation (of halomethanes, three hydrides and three carbonyls), ωB97M-V is off by a mean of 0.25 eV (2.1%), which passes the limit of 3% that was set beforehand, as do its trends."], "members": [{"member": "e⁻ + AlH(NHMe) → AlH⁺ + NHMe + 2 e⁻", "ωB97M-V": 10.79, "PBE0-D3(BJ)": 10.92, "r²SCAN-D4": 10.91, "B2GP-PLYP-D3(BJ)": 10.91, "CCSD(T)": 11.05}, {"member": "e⁻ + AlH2(NHMe) → AlH2⁺ + NHMe + 2 e⁻", "ωB97M-V": 11.36, "PBE0-D3(BJ)": 11.33, "r²SCAN-D4": 11.34, "B2GP-PLYP-D3(BJ)": 11.39, "CCSD(T)": 11.48}], "agreement": {"margin": 0.05, "all methods": {"on_each_member's_sign": {"agree": 2, "disagree": 0}, "on_each_pair's_order": {"agree": 1, "disagree": 0}}, "PBE0-D3(BJ) against ωB97M-V": {"on_each_member's_sign": {"agree": 2, "disagree": 0}, "on_each_pair's_order": {"agree": 1, "disagree": 0}, "mean_difference": 0.05, "mean_absolute_difference_as_percent_of_the_mean_size": 0.7, "mean_absolute_difference_in_changes_between_members_as_percent_of_their_mean_size": 28.1}, "r²SCAN-D4 against ωB97M-V": {"on_each_member's_sign": {"agree": 2, "disagree": 0}, "on_each_pair's_order": {"agree": 1, "disagree": 0}, "mean_difference": 0.05, "mean_absolute_difference_as_percent_of_the_mean_size": 0.6, "mean_absolute_difference_in_changes_between_members_as_percent_of_their_mean_size": 24.6}, "B2GP-PLYP-D3(BJ) against ωB97M-V": {"on_each_member's_sign": {"agree": 2, "disagree": 0}, "on_each_pair's_order": {"agree": 1, "disagree": 0}, "mean_difference": 0.075, "mean_absolute_difference_as_percent_of_the_mean_size": 0.7, "mean_absolute_difference_in_changes_between_members_as_percent_of_their_mean_size": 15.8}, "CCSD(T) against ωB97M-V": {"on_each_member's_sign": {"agree": 2, "disagree": 0}, "on_each_pair's_order": {"agree": 1, "disagree": 0}, "mean_difference": 0.19, "mean_absolute_difference_as_percent_of_the_mean_size": 1.7, "mean_absolute_difference_in_changes_between_members_as_percent_of_their_mean_size": 24.6}}}, {"quantity": "the threshold at 0 K of dissociative attachment, with the electron on what remains, in eV", "methods_and_checks": ["A threshold is the least energy that an electron has to bring for the parts at rest, with no barrier or resonance calculated, and a negative one means that the step gives out energy. Single points in PySCF, in a triple-zeta basis with diffuse functions (quadruple zeta for CCSD(T)), on ωB97X-D3(BJ) structures, with a shared spin–orbit shift and, unless the value is vertical, zero-point energy. A member may never have been made. Each ion has the lowest form that any start reached. Other isomers weren't searched for, and may lie lower. Thresholds of attachment aren't checked against measurements."], "members": [{"member": "e⁻ + AlH(NHMe) → AlH⁻ + NHMe", "ωB97M-V": 2.53, "PBE0-D3(BJ)": 2.46, "r²SCAN-D4": 2.48, "B2GP-PLYP-D3(BJ)": 2.69, "CCSD(T)": 2.55}, {"member": "e⁻ + AlH2(NHMe) → AlH2⁻ + NHMe", "ωB97M-V": 3.28, "PBE0-D3(BJ)": 3.12, "r²SCAN-D4": 3.12, "B2GP-PLYP-D3(BJ)": 3.4, "CCSD(T)": 3.26}], "agreement": {"margin": 0.05, "all methods": {"on_each_member's_sign": {"agree": 2, "disagree": 0}, "on_each_pair's_order": {"agree": 1, "disagree": 0}}, "PBE0-D3(BJ) against ωB97M-V": {"on_each_member's_sign": {"agree": 2, "disagree": 0}, "on_each_pair's_order": {"agree": 1, "disagree": 0}, "mean_difference": -0.115, "mean_absolute_difference_as_percent_of_the_mean_size": 4.0, "mean_absolute_difference_in_changes_between_members_as_percent_of_their_mean_size": 12.0}, "r²SCAN-D4 against ωB97M-V": {"on_each_member's_sign": {"agree": 2, "disagree": 0}, "on_each_pair's_order": {"agree": 1, "disagree": 0}, "mean_difference": -0.105, "mean_absolute_difference_as_percent_of_the_mean_size": 3.6, "mean_absolute_difference_in_changes_between_members_as_percent_of_their_mean_size": 14.7}, "B2GP-PLYP-D3(BJ) against ωB97M-V": {"on_each_member's_sign": {"agree": 2, "disagree": 0}, "on_each_pair's_order": {"agree": 1, "disagree": 0}, "mean_difference": 0.14, "mean_absolute_difference_as_percent_of_the_mean_size": 4.8, "mean_absolute_difference_in_changes_between_members_as_percent_of_their_mean_size": 5.3}, "CCSD(T) against ωB97M-V": {"on_each_member's_sign": {"agree": 2, "disagree": 0}, "on_each_pair's_order": {"agree": 1, "disagree": 0}, "mean_difference": 0.0, "mean_absolute_difference_as_percent_of_the_mean_size": 0.7, "mean_absolute_difference_in_changes_between_members_as_percent_of_their_mean_size": 5.3}}}]}